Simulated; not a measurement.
{"formula": "RhAl", "space_group": "Pm-3m", "property": "dilute substitutional solute", "of": {"solute": "Cu"}, "method": {"name": "r²SCAN supercell, relaxed in a fixed cell and corrected for its strain", "program": "dft", "known_error": "In pure non-magnetic metals, plain r²SCAN missed 22 measured heats of solution by 0.13 eV on average and up to 0.5, 32 changes of volume by 0.6 Å³ and up to 3.8, with transition metals' the worst, and 18 bindings with a vacancy by 0.07 eV and up to 0.2, and all three heats at saturation were 0.3 to 0.7 eV too high; no compound was checked."}, "notes": ["One atom of Cu took the place of one of Al or Rh in a supercell of 64 atoms that repeats every 10.3 Å, and the atoms were relaxed in the fixed cell. Each of two unlike sites was calculated."], "values": {"replaces": "Al", "heat_of_solution_from_its_element_eV": -0.92, "chemical_potential_of_the_replaced_atom_for_that_heat_from_its_element_eV": -2.33, "heat_of_solution_at_saturation_eV": -0.42, "change_of_volume_Å3_per_solute_atom": -1.6, "strongest_binding_with_a_neighbouring_vacancy_that_is_not_rare_at_that_chemical_potential_eV": -0.49, "that_vacancy_is_of": "Al"}, "structure": {"cell": {"a": 2.978}, "sites": [["Rh", "1a", 0, 0, 0], ["Al", "1b", 0.5, 0.5, 0.5]], "relaxed_in": "r²SCAN", "starting_structure": "a calculated one from the Materials Project"}, "ground_state": {"method": "r²SCAN", "program": "dft", "energy_above_hull_meV_per_atom": 0, "magnetic_order": "none"}, "notes_on_the_results": {"notes": ["Its heat of solution on Al is −0.92 eV, counted from fcc Cu (space group Fm-3m), so dissolving it gives off heat. That is for the growth of the host that favours the solute most, with a chemical potential, counted from the element at 0 K, of −2.33 eV for Al, in equilibrium with elemental Rh. The heat would be 0.11 eV on Rh, in the growth that favours each. So those differences needn't be site preferences. The Cu prefers the site of Al to that of Rh by 3.06 eV where the host is grown poorest in Al, and the site of Rh to that of Al by 1.00 eV where it is poorest in Rh. At saturation the heat on Al is −0.42 eV, with chemical potentials, counted from the elements at 0 K, of 0.00 eV for Cu and −1.84 eV for Al, in equilibrium with solid Rh₆CuAl₅ (structure by analogy). That heat depends on how stable solid Rh₆CuAl₅ really is, for which only a predicted structure was used. With little or no cost even then, it may dissolve far beyond the dilute limit, or form a compound that isn't listed.", "With the Cu on Al, relaxing moves the nearest atoms: 8 Rh by 0.03 Å outwards; 6 Al by 0.04 Å inwards. The Cu stays on the site, and as nearest neighbours has 8 Rh at 2.61 Å and 6 Al at 2.94 Å. By the cell's stress and the host's bulk modulus, each atom of Cu would shrink the crystal by 1.6 Å³, or 12% of a mean atom's volume. The Cu has next to no moment.", "On Rh the Cu would change the volume by −0.2 Å³, and has 8 Al at 2.56 Å and 6 Rh at 2.98 Å.", "Its binding energy with a vacancy of Al at 2.98 Å is −0.49 eV, so they repel. There the Cu, which is on Al, moves 0.02 Å towards the empty site. With other neighbours it is −0.23 eV for Rh at 2.58 Å. Each is counted from the solute and the vacancy in cells of their own, with every cell corrected for its strain. A lone vacancy takes −0.20 eV on Al and 2.01 eV on Rh, in the growth for which the heat of solution is given. A kind that takes over 0.3 eV more than the cheapest is rare, and its binding doesn't count.", "No site between the atoms was calculated. Each cell was relaxed again after the Cu, or a lone vacancy's neighbour, had been pushed 0.3 Å off its place, so that no symmetry could hold it. That gained no more than 0.02 eV. A lower form may still have been missed. Zero-point motion and the entropy of vibrations are left out."]}, "run_times": {"this_property": ["Choice of a supercell: 5 s on 16 vCPUs (AMD EPYC).", "r²SCAN single point, 3 runs (2 atoms, 6,912 k-points): 6 to 7 s each on 4 vCPUs (AMD EPYC), summing to 19 s.", "r²SCAN single point, 14 runs: from 18 s (63 atoms, 3×3×3 k-mesh, spin-polarised) to 87 s (63 atoms, 6×6×6 k-mesh) on 16 vCPUs, summing to 9.4 min.", "r²SCAN relaxation in a fixed cell, 18 runs (3×3×3 k-mesh): from 9 s to 91 s (both of those: 63 atoms, 5 steps) on 16 vCPUs (AMD EPYC), summing to 11 min.", "Together these used 5.6 vCPU-hours.", "Its runs, timed or not, include those on the perfect crystal, but not any shared ones behind its elements' energies and its competing phases."]}}